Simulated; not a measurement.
{"formula": "V8GaC4", "space_group": "C2/m", "property": "surface energy and work function", "of": {"face": "(1 1 4)", "termination": "V8GaC4, with V8GaC4 at 1.43 Å beneath it as cut"}, "method": {"name": "r²SCAN on a slab", "program": "dft", "known_error": "In our r²SCAN tests, work functions were 0.2 eV too low on average and up to 0.7 (37 faces of 16 crystals), and five elements' mean surface energies within 21% of measurement; compounds' are untested."}, "notes": ["The surface stress is rough: in our test on one face of a metal, it went from 0.8 to 1.9 N/m with the mesh and the thickness.", "The cut breaks 42.5 V–V (2.60 to 2.92 Å), 15.8 V–C (2.00 to 2.02 Å), 9.9 V–Ga (2.74 to 2.88 Å) and 1.0 Ga–Ga (2.86 Å) bonds per nm², for the two new faces together.", "The slab is bare and stoichiometric. A learned potential (PET-OMat) chose its cut and starting positions, from which r²SCAN relaxed it. A reconstruction may have been missed, and no other thickness was tried."], "values": {"surface_energy_J_per_m2": 3.17, "work_function_eV": 3.84, "tensile_surface_stress_averaged_over_directions_N_per_m": 0.9, "outer_atoms_move_out_from_slab_middle_A": {"V": {"least": -0.39, "greatest": -0.02}, "C": 0.07, "Ga": -0.16}}, "structure": {"cell": {"a": 13.731, "b": 2.862, "c": 9.438, "beta": 128.69}, "sites": [["V", "4i", 0.0398, 0, 0.7494], ["V", "4i", 0.2953, 0, 0.9233], ["V", "4i", 0.3312, 0, 0.6634], ["V", "4i", 0.381, 0, 0.4177], ["Ga", "2a", 0, 0, 0], ["C", "4i", 0.1453, 0, 0.461], ["C", "4i", 0.3331, 0, 0.1667]], "relaxed_in": "r²SCAN", "starting_structure": "a calculated one from the Alexandria database", "slab": {"atoms": 104, "thickness_A": 11.4, "surface_cell": {"a": 7.01, "b": 14.84, "gamma": 76.6}}}, "ground_state": {"method": "r²SCAN", "program": "dft", "energy_above_hull_meV_per_atom": 41, "magnetic_order": "none"}, "run_times": {"this_property": ["The learned potential PET-OMat, first guess at the structure, which DFT may not use (13 atoms): 9 s on 4 vCPUs (Intel Xeon).", "The learned potential PET-OMat, screening and relaxations of candidate slabs, 4 runs (at most 112 atoms): from 36 s (1 face) to 4.3 min (16 faces) on 16 vCPUs, summing to 6.5 min.", "r²SCAN relaxation in a fixed cell, 4 runs (cell with vacuum): from 49 s (26 atoms, 78 k-points, 4 steps) to 2.7 min (104 atoms, 18 k-points, 7 steps) on 16 vCPUs, summing to 7.3 min.", "r²SCAN single point, 8 runs: from 37 s (52 atoms, 76 k-points, cell with vacuum) to 2.1 min (13 atoms, 1,656 k-points) on 16 vCPUs, summing to 13 min.", "Together these used 7.1 vCPU-hours.", "These runs were for 4 cuts of its faces together."]}}